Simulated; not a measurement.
{"formula": "Nb5Ga2Ge", "space_group": "I4/mcm", "property": "Bader charges", "method": {"name": "r²SCAN, with Bader's analysis of the density", "program": "our DFT code", "known_error": "In our tests on over 100 crystals, our DFT code's and VASP's mean charges of an element differed by 0.01 e in the median, and by about 0.3 e at most, in perchlorates, where our DFT code's match a calculation with all the electrons."}, "notes": ["A Bader charge is not an oxidation state: in a salt it's usually smaller, and in an alloy it also counts how the atoms share the space.", "Our own script averages the atoms' charges, and gives any maximum of the density on a bond between two like atoms of a non-metal or metalloid to those atoms.", "Electrons between the atoms, as in an electride, count as an atom's unless the density has a maximum there."], "values": {"mean_charges_e": {"Nb": 0.66, "Ga": -0.97, "Ge": -1.34}, "mean_basin_volumes_Å3": {"Nb": 16.4, "Ga": 16.5, "Ge": 19.8}}, "structure": {"cell": {"a": 6.727, "c": 11.909}, "sites": [["Nb", "4c", 0, 0, 0], ["Nb", "16l", 0.1647, 0.6647, 0.1538], ["Ga", "8h", 0.3682, 0.8682, 0], ["Ge", "4a", 0, 0, 0.25]], "relaxed_in": "r²SCAN", "starting_structure": "a calculated one from the Alexandria database"}, "ground_state": {"method": "r²SCAN", "program": "our DFT code", "energy_above_hull_meV_per_atom": 0, "magnetic_order": "none"}, "run_times": {"this_property": ["Our DFT code, r²SCAN single point with Bader charges (16 atoms, 432 k-points): 21 s on 16 vCPUs (Intel Xeon)."]}}